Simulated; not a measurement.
{"formula": "Co4RuGa5", "space_group": "P4/mmm", "property": "magnetocrystalline anisotropy and orbital moments", "method": {"name": "r²SCAN with spin–orbit coupling, in the projected form, by second variation, summed by tetrahedra", "program": "dft", "known_error": "On 20 ferromagnetic metals in our tests, given their measured structures and orders, it had the measured easy direction for 16 and the anisotropy constant within a factor of two for 10, but another order can reverse its sign. r²SCAN has no unique form for spins that can tilt. On 60 random magnets with small cells, in the DFT code but with smearing, older PAW data and coarser k-meshes, the spin–orbit part in its multicollinear form, which we trust less, differed from the projected form's by a median of 21%, and had the other sign for 6. In the projected form, second variation came within 10% of self-consistent runs for 56 of the 58 of those that had both."}, "notes": ["The anisotropy is for 0 K, and includes the dipolar energy. We haven't tested the orbital moments against measurements.", "The remaining notes are on the crystal's structure and ground state.", "r²SCAN puts the magnetic metals Cr, Fe and Co too low in energy beside many of their compounds, so one that has been made can seem unstable, most of all where that element is among its competing phases.", "r²SCAN can give a metal moments that are too large, or that the real one lacks, and can choose the wrong order."], "caution": "The crystal's structure or ground state is in some doubt; see the notes after the results.", "structure": {"cell": {"a": 2.912, "c": 14.257}, "sites": [["Co", "2g", 0, 0, 0.2072], ["Co", "2g", 0, 0, 0.4023], ["Ru", "1a", 0, 0, 0], ["Ga", "1d", 0.5, 0.5, 0.5], ["Ga", "2h", 0.5, 0.5, 0.1065], ["Ga", "2h", 0.5, 0.5, 0.3033]], "relaxed_in": "r²SCAN", "starting_structure": "a calculated one from the Alexandria database"}, "values": {"anisotropy_constant_MJ_per_m3": 0.23, "anisotropy_energy_meV_per_magnetic_atom": 0.043, "easy_axis": "a", "hard_axis": "b", "direction_is_clear_of_the_k_point_error": true, "orbital_moments_μB": {"spins along a": {"Co1": 0.036, "Co2": 0.037}, "spins along c": {"Co1": 0.043, "Co2": 0.045}}}, "ground_state": {"method": "r²SCAN", "program": "dft", "energy_above_hull_meV_per_atom": 34, "magnetic_order": "antiferromagnetic"}, "notes_on_the_results": {"notes": ["In the calculated order, spins are opposed in all of the Co1–Co2 pairs at 2.78 Å and in all of the Co2–Co2 pairs at 2.79 Å. An element's sites are numbered as they come in the structure. The real crystal's pattern can be another.", "Spin–orbit coupling is added to the collinear state by second variation. In r²SCAN the spin moments within atomic spheres are Co1 ±0.85, Co2 ±0.87 μB.", "The easiest direction is a. Spins along c cost 0.043 meV per magnetic atom more, and along b, the hardest, 0.067. The barrier between the first two is K = 0.229 MJ/m³, to within about 0.016 from the k-points and how they are summed. The order has less symmetry than the crystal, and this is for the domain whose spins are reversed by the shortest step along b and kept by that along a.", "In meV per magnetic atom, the energy along c less that along a is made of +0.040 from spin–orbit coupling in second variation with smearing, −0.002 from removing the smearing and +0.005 from the dipolar fields between the atoms (without a sample's shape). Half the change in each element's spin–orbit energy is Co +0.046, Ru −0.008, Ga +0.001. That splits what two elements cause together equally between them, and would add up to the first part if second order were exact.", "Orbital moments are means over a site's atoms, projected on orthogonalised (Löwdin) atomic orbitals, in second variation, and positive where parallel to the atom's spin.", "The dipolar part is summed over the spin density of the run without spin–orbit coupling. It leaves out each atom's field on itself, taking an atom to be all the points that lie nearest to it. With touching spheres as the atoms, it would be +0.0039 meV per magnetic atom, in place of +0.0046.", "In its projected form, r²SCAN sees the spin density only along the direction that is being tested, so a tilt of the spins away from that direction has no exchange field.", "The finest k-mesh has 1,600 points. The directions' energies are summed on it by tetrahedra, which have no smearing but converge more slowly with the k-mesh. The density, the spin and orbital moments and the elements' shares have a Gaussian smearing of 0.1 eV. The PAW data and the cutoff, of 561 eV, are the defaults of the DFT code.", "The remaining notes are on the crystal's structure and ground state.", "In its magnetic order, a distortion strains the crystal by up to 1.5%, which is averaged out in the structure that is given."]}, "run_times": {"this_property": ["r²SCAN single point (20 atoms, 200 k-points, spin-polarised): 45 s on 8 vCPUs (Intel Xeon).", "NumPy and SciPy, dipolar sum over the spin density: 8 s on 8 vCPUs (Intel Xeon).", "r²SCAN single point with force-theorem magnetic anisotropy, continued from the converged state (20 atoms, 200 k-points, 1,600-point k-mesh for the non-self-consistent bands, spin-polarised): 7.2 min on 8 vCPUs (Intel Xeon).", "Together these used 65 vCPU-minutes."]}}